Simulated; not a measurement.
{"formula": "BaZnO2", "space_group": "P3_121", "property": "core-level shift in X-ray photoemission", "of": {"line": "O 1s", "reference": "IrO₂, in space group 136"}, "method": {"name": "r²SCAN without spin–orbit coupling, with a core electron taken out of one atom in a supercell of 72 atoms, and the valence electrons relaxed (ΔSCF). Our own script subtracts the reference crystal's result", "program": "VASP 6.6.1, with our DFT code and pydefect 0.10.1 for a charged supercell's images", "known_error": "In our tests on 16 lines of oxides with a gap, 11 shifts were 0.4 to 1.5 eV above the measured ones, by 1.1 on average, and the others, which were Ti's and those of the narrow-gap Bi₂O₂Se, were up to 0.8 below them."}, "notes": ["The hole leaves the supercell charged. The screening part includes a correction of +0.48 eV for its periodic images, with the electrons' permittivity of 3.9 that our DFT code gives in r²SCAN.", "Counted from the valence band's top, as the known error's measurements of such crystals are too, a shift tells as much of that top as of the atom's charge. Counted from the Fermi level, as most spectra are, the line would lie higher by up to that top's real distance from the conduction band. The top is r²SCAN's, whose error differs between kinds of state, so a small shift between two crystals with unlike tops may be the functional's.", "A positive shift is a higher binding energy than the reference's. The initial-state part is from the level's depth in the ground state, and the screening part is positive where the hole is screened less well than in the reference. Satellites, vibrations and surfaces are left out.", "The level's depth is from the crystal's own cell, and the screening part from two runs of the supercell with the same settings, with the hole and without. There the hole's atom is a species of its own, and the others may have softer PAW files.", "The reference was calculated at its measured structure.", "The remaining notes are on the crystal's structure and ground state.", "The gap in r²SCAN is typically 20 to 30% too narrow, by our tests."], "values": {"binding_energy_from_the_valence_band_top_eV": 528.02, "binding_energy_shift_eV": -1.98, "initial_state_part_eV": -3.36, "screening_part_eV": 1.38, "counted_from": "the valence band's top", "reference_counted_from": "the Fermi level"}, "structure": {"cell": {"a": 5.88, "c": 6.729}, "sites": [["Ba", "3a", 0.3458, 0, "1/3"], ["Zn", "3b", 0.4162, 0, "5/6"], ["O", "6c", 0.1269, 0.7035, 0.9592]], "relaxed_in": "r²SCAN", "starting_structure": "a measured one from the Crystallography Open Database"}, "ground_state": {"method": "r²SCAN", "program": "our DFT code", "energy_above_hull_meV_per_atom": 0, "magnetic_order": "none"}, "run_times": {"this_property": ["Our DFT code, r²SCAN DFPT permittivity and Born charges with their ground state (12 atoms, 5×5×5 k-mesh, 5×5×5 k-mesh for the density and further k-points of its own for the field's response): 13 s on 16 vCPUs (AMD EPYC).", "pydefect, image-charge correction: 2 s on 4 vCPUs (AMD EPYC).", "Its runs, timed or not, include those on its reference."]}}